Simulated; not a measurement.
{"formula": "Sc3IrGa3Si2", "space_group": "P-62m", "property": "relaxed structure and formation energy", "method": {"name": "r²SCAN", "program": "dft", "known_error": "On alloys and other crystals with few anions or none in our tests, it missed measured formation enthalpies by 0.05 eV per atom and volumes by 1.5% on average. Its competing phases and elements may have used any of our builds. Put on one zero, their energies agreed within 0.13 meV per atom in nine of ten, but about one magnetic run in fifty ended in another state."}, "notes": ["A learned potential took the relaxation's first steps, and DFT finished it. No distortion of lower symmetry was looked for, except any that an order of spins or orbitals brings, so the crystal may be unstable against one.", "The values with spin–orbit coupling rest on a further run, with no atom moved. All the others leave it out.", "The hull is built from a list of measured and predicted phases of these elements, in the same method. Most of those were relaxed by a learned potential and then loosely by DFT, which in a few left the potential's cell as it was.", "In our tests the cohesive energies of 22 transition metals missed by 0.4 eV per atom on average, and a compound carries its elements' errors in proportion.", "The states at the Fermi level are averaged over about 0.1 eV.", "The formation energy is relative to hcp Sc (ferromagnetic in r²SCAN, unlike the real metal; the moments lower that metal by about 40 meV per Sc atom), fcc Ir, α-Ga and diamond Si.", "Our list of phases has no other structure of this formula, so none was compared."], "structure": {"cell": {"a": 6.591, "c": 4.04}, "sites": [["Sc", "3f", 0.4159, 0, 0], ["Ir", "1a", 0, 0, 0], ["Ga", "3g", 0.7548, 0, 0.5], ["Si", "2d", "1/3", "2/3", 0.5]], "relaxed_in": "r²SCAN", "before_relaxation": {"source": "a calculated one from the Alexandria database", "space_group": "P-62m", "cell": {"a": 6.628, "c": 4.058}, "sites": [["Sc", "3f", 0.4169, 0, 0], ["Ir", "1a", 0, 0, 0], ["Ga", "3g", 0.754, 0, 0.5], ["Si", "2d", "1/3", "2/3", 0.5]]}}, "values": {"formation_energy_eV_per_atom": -0.829, "energy_above_hull_meV_per_atom": 9, "cohesive_energy_eV_per_atom": 4.95, "band_gap_eV": 0.0, "states_at_fermi_level_per_eV_per_atom": 0.24, "unenhanced_sommerfeld_coefficient_mJ_per_K2_per_mol_of_atoms": 0.56, "density_g_per_cm3": 6.47, "volume_Å3_per_atom": 16.89, "magnetic_order": "none", "formation_energy_with_spin_orbit_eV_per_atom": -0.827, "band_gap_with_spin_orbit_eV": 0.0, "states_at_fermi_level_with_spin_orbit_per_eV_per_atom": 0.24, "dimensions_of_bonding": 3, "is_polar": false, "nearest_neighbours_Å": {"Ga–Si": 2.54, "Ir–Ga": 2.59, "Sc–Ir": 2.74}, "neighbours": {"Sc": "1 Ir at 2.74 Å, 4 Si at 2.83 Å, 6 Ga (2 at 3.01 and 4 at 3.13 Å) and 4 Sc at 3.43 Å", "Ir": "6 Ga at 2.59 Å and 3 Sc at 2.74 Å", "Ga": "2 Si at 2.54 Å, 2 Ir at 2.59 Å, 2 Ga at 2.80 Å and 6 Sc (2 at 3.01 and 4 at 3.13 Å)", "Si": "3 Ga at 2.54 Å and 6 Sc at 2.83 Å"}, "shortest_distances_of_other_pairs_Å": {"Si–Si": 3.81}, "lowest_mixture_of_other_formulas": [{"formula": "ScGa3", "space_group": "Pm-3m", "share_of_atoms": 0.444, "formation_energy_eV_per_atom": -0.513, "structure_is_from": "the Materials Project"}, {"formula": "Sc3IrSi3", "space_group": "Pnma", "share_of_atoms": 0.389, "formation_energy_eV_per_atom": -1.04, "structure_is_from": "the Materials Project"}, {"formula": "ScIrSi", "space_group": "Pnma", "share_of_atoms": 0.167, "formation_energy_eV_per_atom": -1.234, "structure_is_from": "the Materials Project"}], "energy_above_that_mixture_meV_per_atom": 9}, "notes_on_the_results": {"notes": ["No lower state came from starting with parallel spins."]}, "run_times": {"relaxation_and_ground_state": ["The learned potential PET-MAD, first guess at the structure, which DFT may not use (9 atoms): 15 s on 4 vCPUs (AMD EPYC).", "r²SCAN single point, 5 runs (9 atoms): from 8 s (243 k-points, light settings) to 15 s (768 k-points) on 4 vCPUs (AMD EPYC), summing to 65 s.", "r²SCAN relaxation (9 atoms, 324 k-points, 5 steps): 22 s on 4 vCPUs (AMD EPYC).", "r²SCAN single point with band energies (9 atoms, 360 k-points, bands at 134 k-points): 21 s on 4 vCPUs (AMD EPYC).", "r²SCAN single point with density of states (9 atoms, 175 k-points, 1,400-point k-mesh for the density of states): 20 s on 4 vCPUs (AMD EPYC).", "r²SCAN+SOC single point with density of states (9 atoms, 175 k-points, 1,400-point k-mesh for the density of states): 22 s on 16 vCPUs (AMD EPYC).", "Together these used 15 vCPU-minutes."]}}